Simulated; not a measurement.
{"formula": "MgMnGeO4", "space_group": "Imma", "property": "magnetic ground state among collinear orders", "method": {"name": "r²SCAN+U (U = 1.7 eV on Mn)", "program": "dft", "known_error": "On oxides and halides with a U in our tests, it told rightly whether a magnet has a net moment or is an antiferromagnet in 158 of 184, missed measured ordered moments by 0.3 μB on average, and gave an order to 10 of 11 that really have none. Its competing phases and elements may have used any of our builds. Put on one zero, their energies agreed within 0.13 meV per atom in nine of ten, but about one magnetic run in fifty ended in another state."}, "notes": ["The moments are spins alone, and a site's is that within a sphere whose radius is about 0.4 of its atom's shortest bond.", "In our tests on oxides of divalent Mn or Ni, the gap in r²SCAN with a U was mostly too narrow, by up to 1.8 eV."], "caution": "Some of these results are doubtful; see the notes after them.", "structure": {"cell": {"a": 5.942, "b": 5.936, "c": 8.698}, "sites": [["Mg", "4e", 0, 0.25, 0.642], ["Mn", "4c", 0.25, 0.25, 0.25], ["Ge", "4a", 0, 0, 0], ["O", "8h", 0, 0.0019, 0.2122], ["O", "8i", 0.2214, 0.25, -0.0016]], "relaxed_in": "r²SCAN+U (U = 1.7 eV on Mn)", "starting_structure": "a guess, made by putting other elements into a known structure and scaling its cell"}, "values": {"magnetic_order": "antiferromagnetic", "kind_of_order_is_decided_in_this_method": true, "net_moment_μB_per_formula_unit": 0.0, "site_moments_μB": {"Mn": [4.17, -4.17]}, "list_of_orders": [{"order": "the ground state's order (spins opposed in all of the Mn–Mn pairs at 2.99 Å, none at 5.25 Å and none at 5.93 Å)", "energy_meV_per_magnetic_atom": -25}, {"order": "spins opposed in all of the Mn–Mn pairs at 2.99 Å, half at 5.25 Å and all at 5.93 Å", "energy_meV_per_magnetic_atom": -23}, {"order": "spins opposed in all of the Mn–Mn pairs at 2.99 Å, all at 5.25 Å and none at 5.93 Å", "energy_meV_per_magnetic_atom": -21}, {"order": "spins opposed in half of the Mn–Mn pairs at 2.99 Å, half at 5.25 Å and all at 5.93 Å", "energy_meV_per_magnetic_atom": -14.2}, {"order": "parallel spins", "energy_meV_per_magnetic_atom": 0}]}, "ground_state": {"method": "r²SCAN+U", "program": "dft", "energy_above_hull_meV_per_atom": 95}, "notes_on_the_results": {"notes": ["By their coarse meshes of k-points, the list's energies can be several meV off.", "Another structure of this formula, one from the Materials Project in space group Pnma, lies 91 meV per atom below the crystal.", "Spins are opposed in all of the Mn–Mn pairs at 2.97 Å. The spins form alternating (100) layers, 3.0 Å apart.", "This is the lowest state found from eight collinear starts. The list's distances and energies, per Mn, are from rougher runs with fewer k-points, on the structure relaxed from parallel spins. With the two compared states relaxed and with the full k-points, this state lies 26 meV per Mn below parallel spins. The list leaves out further states, from −13.6 up."]}}